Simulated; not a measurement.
{"formula": "Pd2RuTe2", "space_group": "Ibam", "property": "plasma frequency and Fermi velocity", "method": {"name": "r²SCAN", "program": "The DFT code and BoltzTraP2 26.3.1", "known_error": "In our tests on 28 metals, its plasma frequencies missed the measured ones by 13% in the median and were mostly too high, most of all in the magnets Fe and FeSn, at 1.7 and 2.6 times the measured."}, "notes": ["BoltzTraP2 interpolated the bands from 520 irreducible k-points. The sums over the Fermi surface are at 300 K, without spin–orbit coupling. The plasma frequency is Drude's, unscreened. All electrons are taken to have one mean free path λ, which isn't calculated. Correlations that make electrons heavier are left out."], "structure": {"cell": {"a": 6.346, "b": 11.032, "c": 5.571}, "sites": [["Pd", "8j", 0.1323, 0.394, 0], ["Ru", "4a", 0, 0, 0.25], ["Te", "8j", 0.2239, 0.1471, 0]], "relaxed_in": "r²SCAN", "starting_structure": "a calculated one from the Alexandria database"}, "values": {"plasma_frequency_eV": 2.6, "rms_fermi_velocity_1e5_m_per_s": 3.3, "resistivity_times_mean_free_path_1e-16_ohm_m2": 26.5, "lowest_plasma_frequency_eV": 2.35, "highest_plasma_frequency_eV": 2.99, "resistivity_times_mean_free_path_along_best_axis_1e-16_ohm_m2": 22.3, "resistivity_times_mean_free_path_along_worst_axis_1e-16_ohm_m2": 30.6}, "ground_state": {"method": "r²SCAN", "program": "dft", "energy_above_hull_meV_per_atom": 84, "magnetic_order": "none"}, "notes_on_the_results": {"notes": ["The plasma frequency is 2.99 eV along b, 2.41 along a and 2.35 along c, with a root mean square of 2.60. On their own k-mesh, these sums have 0.46 states per eV and atom at the Fermi level.", "The resistivity times λ is 22.3 × 10⁻¹⁶ Ω m² along b, 28.1 along a and 30.6 along c, with a harmonic mean of 26.5."]}, "run_times": {"this_property": ["r²SCAN single point with band energies, 5 runs (10 atoms, 240 k-points): from 8 s (bands at 77 k-points) to 31 s (bands at 320 k-points) on 16 vCPUs, summing to 1.8 min.", "BoltzTraP2, band interpolation and Boltzmann transport, 3 runs (10 atoms, 6 bands): from 3 s (77 irreducible k-points) to 5 s (520 irreducible k-points) on 4 vCPUs (Intel Xeon), summing to 12 s.", "Together these used 29 vCPU-minutes."]}}